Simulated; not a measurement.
{"formula": "C36H34N2", "space_group": "P-1", "property": "refractive index and optical absorption", "method": {"name": "r²SCAN+rVV10 by independent particles, moved to HSE06's gap, without excitons, local fields, phonons or spin–orbit coupling", "program": "dft", "known_error": "In our tests on three crystals of molecules or rare-gas atoms the refractive index was 6 to 9% too high, partly because their relaxed cells are denser than the measured ones."}, "notes": ["Local fields, which are strong in a molecule or a molecular ion, would lower the index most along its bonds, and can halve the birefringence.", "The onsets rest on HSE06's gap, which is too narrow in such crystals, and leave out excitons, which lower a real edge and so take back much of that error, or reverse it. In our two tests, that gap lay 0.3 and 0.4 eV above the measured edge of absorption.", "Coordinates of k are in the reciprocal axes of the conventional cell.", "The remaining notes are on the crystal's structure and ground state.", "In a crystal of molecules, the gap in r²SCAN+rVV10 was typically 35 to 45% narrower than by G₀W₀ in our tests."], "structure": {"cell": {"a": 6, "b": 11.387, "c": 11.652, "alpha": 119.7, "beta": 105.06, "gamma": 93.46}, "sites": [["C", "2i", 0.0127, 0.1545, 0.2501], ["C", "2i", 0.0215, 0.8399, 0.5457], ["C", "2i", 0.0955, 0.8083, 0.6487], ["C", "2i", 0.1666, 0.0947, 0.4575], ["C", "2i", 0.1994, 0.0857, 0.2501], ["C", "2i", 0.2218, 0.7544, 0.1078], ["C", "2i", 0.2326, 0.6499, 0.1364], ["C", "2i", 0.2773, 0.0589, 0.3577], ["C", "2i", 0.3094, 0.049, 0.143], ["C", "2i", 0.3135, 0.5365, 0.7663], ["C", "2i", 0.3358, 0.1215, 0.078], ["C", "2i", 0.3466, 0.3044, 0.8054], ["C", "2i", 0.3538, 0.1975, 0.831], ["C", "2i", 0.373, 0.5458, 0.3413], ["C", "2i", 0.4303, 0.8324, 0.126], ["C", "2i", 0.4494, 0.505, 0.2129], ["C", "2i", 0.448, 0.6185, 0.1808], ["C", "2i", 0.4719, 0.055, 0.9931], ["H", "2i", 0.0516, 0.8247, 0.8325], ["H", "2i", 0.1098, 0.8136, 0.4685], ["H", "2i", 0.0535, 0.7761, 0.0711], ["H", "2i", 0.0695, 0.589, 0.1212], ["H", "2i", 0.1763, 0.3244, 0.7697], ["H", "2i", 0.1802, 0.4525, 0.6696], ["H", "2i", 0.192, 0.1337, 0.8134], ["H", "2i", 0.2422, 0.7576, 0.6523], ["H", "2i", 0.2016, 0.574, 0.3289], ["H", "2i", 0.2286, 0.0726, 0.5391], ["H", "2i", 0.2703, 0.2133, 0.0976], ["H", "2i", 0.25, 0.5628, 0.854], ["H", "2i", 0.3159, 0.4144, 0.1215], ["H", "2i", 0.3587, 0.4595, 0.3579], ["H", "2i", 0.3304, 0.627, 0.7567], ["H", "2i", 0.4267, 0.0109, 0.3639], ["H", "2i", 0.5038, 0.6346, 0.4352], ["N", "2i", 0.4268, 0.94, 0.0982]], "relaxed_in": "r²SCAN+rVV10", "starting_structure": "a measured one from the Crystallography Open Database"}, "values": {"refractive_index_at_long_wavelengths": 1.87, "electronic_permittivity": 3.53, "refractive_index_at_589_nm": 2.0, "refractive_index_at_589_nm_by_polarisation": {"at 62° from a": 1.66, "at 28° from b": 1.98, "at 34° from c": 2.36}, "birefringence_at_long_wavelengths": 0.453, "birefringence_at_589_nm": 0.7, "abbe_number": 5.7, "onset_of_direct_absorption_at_1_per_μm_eV": 2.91, "onset_above_band_gap_eV": 0.04, "onset_of_direct_absorption_at_10_per_μm_eV": 2.91, "direct_absorption_at_589_nm_per_μm": 0, "efficiency_of_an_ideal_solar_cell_0.5_μm_thick_by_direct_absorption_percent": 5.6}, "ground_state": {"method": "r²SCAN+rVV10", "program": "dft", "energy_above_hull_meV_per_atom": 148, "magnetic_order": "none"}, "notes_on_the_results": {"notes": ["Every transition is moved up by 0.56 eV, which makes the least direct gap 2.91 eV, as in HSE06. The band gap in HSE06 is 2.87 eV, and without phonons nothing is absorbed between the two.", "The transition across r²SCAN+rVV10's least direct gap, at the zone-boundary point k = (0, 0, 0.5), is allowed: its Kane energy 2|p|²/m is 1.91 eV, as a mean over polarisations.", "Some polarisation reaches 1 per μm at 2.91 eV, and at 4.13 eV all of them do, a spread of 1.21 eV. The first polarisation lies at 38° from a and the last at 46° from b, 82° apart.", "Up to 10 eV, the mean ε₂, smoothed by 0.1 eV, has 5 peaks, of which the lowest in energy and the most prominent are 4.0 at 3.0 eV, 1.4 at 3.8 eV, 4.5 at 5.7 eV and 1.1 at 7.7 eV.", "The mean indices, the absorption, its onsets and the efficiency are from n and k averaged over the three principal polarisations, whose permittivities are the eigenvalues of the complex tensor. The electronic permittivity is the mean of those eigenvalues in the static limit, and so needn't be the mean index squared.", "Sunlight (AM1.5G) offers 2.6 mA/cm² above the band gap of 2.87 eV, of which a film 500 nm thick on a mirror, with no reflection at its front, absorbs 2.4. With only the radiative loss of a perfect absorber with that gap, a film's efficiency would be 5.6%.", "The remaining notes are on the crystal's structure and ground state.", "Its volume ends 8% smaller than in the measured structure from which it began. The calculation leaves out thermal and zero-point expansion."]}, "run_times": {"this_property": ["HSE06 single point with band energies (72 atoms, 16 k-points, bands at 6 k-points): 30 s on 32 vCPUs (AMD EPYC).", "r²SCAN+rVV10 single point with independent-particle optics (72 atoms, 36 k-points, 18-point k-mesh for the optics, 258 bands, k·p interpolation between the k-points): 58 s on 16 vCPUs (AMD EPYC).", "r²SCAN+rVV10 single point with independent-particle optics (72 atoms, 36 k-points, 1 k-point for the optics, 91 empty bands): 27 s on 16 vCPUs (AMD EPYC).", "Together these used 39 vCPU-minutes."]}}